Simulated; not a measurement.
{"formula": "Mg3Pt2Zn", "space_group": "Pnma", "property": "orbital make-up of the electronic states", "method": {"name": "r²SCAN, with Löwdin's projections of the states", "program": "our DFT code", "known_error": "In our tests on 61 crystals, our DFT code and VASP agreed within 0.05 eV on a centre and 1 point on a share nine times in ten, but another choice of orbitals often changes a share by 10 to 60% of itself, and typically moves a centre by 0.1 eV, or by 0.3 for an early metal's d and 0.7 for a metal's p."}, "notes": ["Our DFT code projects the states on free atoms' orbitals, made orthogonal by Löwdin's method, and our own script averages over energy, so counts and shares are approximate.", "A shell's centre is the mean energy of the middle 80% of its filled states, over all its element's atoms, and its marks are the means around their 10% and 90% points. Its count includes its share of the bonds, so a formally empty shell has one too.", "In our tests against measurement (in arXiv:1505.05245 and arXiv:2007.11150), r²SCAN put the d states of Zn and Cd 1.6 to 3.2 eV too high.", "Energies are from the Fermi level, and states are counted down to −12 eV, or −17 for Zn 3d. A shell may have gaps between its marks, so its centre is a mean and needn't be a level. Weight in a distant band can pull a mark far out, and the centre too.", "Densities of states are of both spins, and are converged to about 5%, except beside narrow peaks and in dips. Those at the Fermi level are averaged over about 0.1 eV, so beside a steep edge they take in its tail.", "These states are calculated without spin–orbit coupling, which would split Pt 5d."], "caution": "Some of these results are doubtful; see the notes after them.", "structure": {"cell": {"a": 10.36, "b": 4.262, "c": 9.128}, "sites": [["Mg", "4c", 0.0289, 0.25, 0.1183], ["Mg", "4c", 0.2134, 0.25, 0.8469], ["Mg", "4c", 0.3446, 0.25, 0.1242], ["Pt", "4c", 0.3152, 0.25, 0.5591], ["Pt", "4c", 0.4889, 0.25, 0.8109], ["Zn", "4c", 0.1053, 0.25, 0.4279]], "relaxed_in": "r²SCAN", "starting_structure": "a calculated one from the Alexandria database"}, "values": {"filled_shells": {"Pt 5d": {"electrons_per_atom": 9.5, "centre_eV": -3.34, "lower_mark_eV": -4.7, "upper_mark_eV": -2.1}, "Zn 3d": {"electrons_per_atom": 10.0, "centre_eV": -7.45, "lower_mark_eV": -7.6, "upper_mark_eV": -6.8}}, "states_at_the_fermi_level_per_eV_per_atom": 0.3, "mean_states_per_eV_per_atom_in_ranges_from_the_fermi_level": {"−1.5 to 0 eV": 0.31, "−0.3 to 0 eV": 0.35, "0 to 0.3 eV": 0.3, "0 to 1.5 eV": 0.29}, "shares_at_the_fermi_level_percent": {"Pt 5d": 18, "the rest": 82}, "states_at_the_fermi_level_per_eV_per_atom_of_its_element": {"Pt 5d": 0.16, "Zn 3d": 0.009}}, "ground_state": {"method": "r²SCAN", "program": "our DFT code", "energy_above_hull_meV_per_atom": 29, "magnetic_order": "none"}, "notes_on_the_results": {"notes": ["Within 1.5 eV of the Fermi level the density of states, per eV and atom and averaged over about 0.1 eV, is highest (0.37) at −0.25 eV. Within 1.5 eV of the Fermi level it is lowest (0.24) at the upper end of that range.", "The rest of the states lies in shells that aren't named, such as most elements' outer s, or in no orbital, as between the atoms. At the Fermi level it is so large that the named shells are a poor description. Most metals' empty p shells aren't projected on, so their neighbours' counts and shares take in part of that weight."]}, "run_times": {"this_property": ["Our DFT code, r²SCAN single point with density of states (24 atoms, 128 k-points, 896-point k-mesh for the density of states): 2.3 min on 16 vCPUs (Intel Xeon)."]}}